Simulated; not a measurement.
{"film": "phosphosilicate glass with one P to eight Si", "gas": "HCl", "bond": "Si–O", "reaction": "Si–O + HCl → Si–Cl + H–O", "method": "Plane-wave PAW DFT in VASP 6.6.1, at Γ, in fixed periodic cells with one molecule and no spin. The learned potential PET-MAD, with D3(BJ), proposed paths from each bond's roomiest sides, chose the bonds that DFT repeats, and chose the optimiser's steps. r²SCAN+rVV10 converged every minimum and saddle on its own forces at 400 eV, and relaxed down both sides of each saddle. Vibrations, and the energies that an outcome or a doubt quotes, are also at those settings. The other energies are single points at those structures, at 600 eV and with harder PAW datasets for most non-metals, in r²SCAN+rVV10, r²SCAN, rev-vdW-DF2 and PBE0-D3(BJ), of which the last three may prefer other structures. The top and the products were also tried as a triplet and with opposed spins, in r²SCAN+rVV10.", "cells": "The film is modelled by 5 periodic cells, with no surface, which were chosen from 12 for a low energy and a wide gap. Each was built from chosen groups, with no dangling bond, by Wooten, Winer and Weaire's bond switching on our own rough springs, at a chosen 2.2 g/cm³, so its chemistry is assumed, and a deposited film has more defects. The learned potential PET-MAD-S 1.6 then relaxed each, with or without a brief anneal, and kept whichever of 50 or more local disturbances lowered it, and r²SCAN+rVV10 relaxed it to zero stress. This record uses 3 of them, with their atoms relaxed again in VASP.", "atoms_in_a_cell": {"Si": 32, "P": 4, "O": 74}, "check_against_measurements": "These reactions missed our check against the literature, which is thin, and covers only H₂O and H₂ at Si–O, Ge–O, Si–Si and Si–N. With zero-point energies, r²SCAN+rVV10's lowest energies of reaction were 0.5 to 1.6 eV under four measured enthalpies, in silica, a sodium silicate and amorphous silicon, with one sign right. That mean error of 1.1 eV, or 530% of their size, misses both our first mark of 35% and the looser 0.3 eV that replaced it. Looking afterwards, we found each measured value between our lowest and typical ones, so these quickly made cells' most strained bonds are probably weaker than those that such measurements see. Only two of three measured orders were right, as H₂ came out harder to free from silicon than from its nitride. Two barriers met their mark of 25% on average, which says little: H₂'s release from silicon was 36% too high, and SiO₂'s typical barrier for H₂O matched a value that a model only extrapolates from the growth of cracks.", "known_errors": "In 14 such reactions of small molecules, all four functionals put the top too low against CCSD(T), by 0.16 to 0.23 eV on average (12 to 18%). So their agreement doesn't bound the error, and a rate may be 10³ to 10⁴ times too high at 25 °C, though tunnelling would raise the true one. Their energies of reaction were 0.03 to 0.05 eV off (4 to 8%). At 26 bonds in films, none of them a sulphide or selenide, our second DFT code agreed in r²SCAN+rVV10 to about 0.01 eV (1 to 2%). So did a 2×2×2 mesh, but for In₂O₃ and silicon's Si–Si, where it was 0.05 to 0.08 eV higher (3 to 13%). The search can miss the molecule's lowest pose near a bond, which leaves a barrier too low. The rest is by the learned potential. In a cell twice as wide, tops moved by 0.05 eV on average (3%) and products by 0.08 eV (13%), mostly down. The choice of random bonds leaves a typical value unsure by about 0.2 eV (11% of a top, and 27% of an energy of reaction), and a lowest value depends on these cells' few most strained bonds. In eight cases of silicon's compounds with no metal, a search with twice the effort moved no lowest or median top or energy of reaction by over 0.07 eV (7% of their mean size).", "definitions": "The molecule H–Y splits across one of the film's bonds M–X, to give M–Y and X–H. Here M is Si, X is O, and Y is the molecule's Cl. Energies over the free gas include the strain of making room in a cell of fixed volume, which a surface would spare, and which can outweigh the bonds' own energies in a dense film or for a large molecule. The molecule reacts alone, inside the film. A second molecule, a surface, a charge or a radical can lower the barrier greatly. Other reactions, as where H goes to an atom that isn't bonded to M, weren't searched, and may be easier or end lower. These products too may lie lower once they have moved further apart. The top is the path's highest saddle, and the barrier counts from the lowest minimum found before it, which is usually the intact molecule near the bond or bound to M. Its way through the film to that minimum isn't included, and may be the slower step. The potential also proposed other forms of the molecule and of the products near the path's two ends, and the ways between those and the path weren't followed. The energy of reaction is that of the products' lowest form found. Where the film relaxed lower once the gas was taken away, energies count from that. Rates are for one bond, by harmonic transition-state theory, with no tunnelling or back reaction. Only the molecule, M, X and X's own H vibrate, none more softly than 60 cm⁻¹. A prefactor goes with the barrier as given, and so holds the zero-point term. The rate at 1 bar is the rate once there times the chance that a molecule is there, in equilibrium with an ideal gas, and free energies have each gas at 1 bar. The film needn't last at these temperatures.", "search": "The cells have 384 such bonds. The potential searched 24 at random, and 24 more whose tops or products were their cell's lowest in a quicker look at the rest. At the random ones it found a saddle at 23 and products that didn't last at 1. Those counts aren't DFT's.", "summary_eV": {"the lowest top over the free gas": {"r²SCAN+rVV10": 0.58, "r²SCAN": 0.85, "rev-vdW-DF2": 0.62, "PBE0-D3(BJ)": 0.64}, "the barrier at the bond with the lowest top": {"r²SCAN+rVV10": 0.95, "r²SCAN": 0.96, "rev-vdW-DF2": 0.92, "PBE0-D3(BJ)": 1.0}, "the lowest energy of reaction": {"r²SCAN+rVV10": -0.27, "r²SCAN": -0.02, "rev-vdW-DF2": -0.18, "PBE0-D3(BJ)": -0.26}, "a typical top over the free gas": {"r²SCAN+rVV10": 1.72, "r²SCAN": 2.03, "rev-vdW-DF2": 1.69, "PBE0-D3(BJ)": 1.79, "note": "It's over 3 bonds. A doubt at one of them: The path's own end is only 0.07 eV under its top, so the way on to the products' lowest form may pass higher."}, "a typical barrier": {"r²SCAN+rVV10": 1.97, "r²SCAN": 1.98, "rev-vdW-DF2": 1.83, "PBE0-D3(BJ)": 2.0, "note": "It's over 3 bonds. A doubt at one of them: The path's own end is only 0.07 eV under its top, so the way on to the products' lowest form may pass higher."}, "a typical energy of reaction": {"r²SCAN+rVV10": 0.7, "r²SCAN": 1.0, "rev-vdW-DF2": 0.82, "PBE0-D3(BJ)": 0.72, "note": "It's over 3 bonds."}}, "methods_agree_on": {"the sign of the lowest energy of reaction": true, "the sign of a typical energy of reaction": true, "the order of the bonds' tops": true, "the order of their energies of reaction": true}, "bonds": [{"cell": 1, "atoms_M_and_X": [26, 80], "chosen_for": "being typical", "outcome": "The path has one saddle. The products' lowest form is 0.24 eV under the path's own end.", "over_the_free_gas_and_the_bare_film_eV": {"before the top": {"r²SCAN+rVV10": -0.35, "r²SCAN": -0.05, "rev-vdW-DF2": -0.24, "PBE0-D3(BJ)": -0.3}, "top": {"r²SCAN+rVV10": 1.83, "r²SCAN": 2.14, "rev-vdW-DF2": 1.78, "PBE0-D3(BJ)": 1.91}, "products": {"r²SCAN+rVV10": 0.48, "r²SCAN": 0.78, "rev-vdW-DF2": 0.57, "PBE0-D3(BJ)": 0.51}}, "barrier_eV": {"r²SCAN+rVV10": 2.18, "r²SCAN": 2.19, "rev-vdW-DF2": 2.01, "PBE0-D3(BJ)": 2.22}, "r²SCAN+rVV10": {"zero-point_energies_to_add_eV": {"before the top": 0.06, "top": 0.09, "products": 0.13}, "top's_imaginary_wavenumber_with_the_rest_of_the_film_held_per_cm": 103, "bare_film": {"M's_neighbours_Å": "O 1.60, O 1.61, O 1.61, O 1.62", "X's_neighbours_Å": "Si 1.60, Si 1.61", "angles_at_X_from_M_degrees": [158], "distances_Å": {"M–X": 1.61}, "Bader_charges": {"M": 3.27, "X": -1.64}, "gap_at_Γ_eV": {"r²SCAN+rVV10": 5.77, "PBE0-D3(BJ)": 7.79}}, "before the top": {"distances_Å": {"M–X": 1.61, "M–Y": 4.04, "Y–H": 1.3, "X–H": 3.97}, "Bader_charges": {"M": 3.28, "X": -1.64, "Y": -0.39, "H": 0.38}, "Y's_neighbours_Å": "H 1.30", "gap_at_Γ_eV": {"r²SCAN+rVV10": 5.86, "PBE0-D3(BJ)": 7.88}}, "top": {"distances_Å": {"M–X": 1.89, "M–Y": 2.36, "Y–H": 1.85, "X–H": 1.03}, "Bader_charges": {"M": 3.22, "X": -1.51, "Y": -0.7, "H": 0.62}, "gap_at_Γ_eV": {"r²SCAN+rVV10": 5.38, "PBE0-D3(BJ)": 7.21}}, "products": {"distances_Å": {"M–X": 3.51, "M–Y": 2.01, "Y–H": 3.38, "X–H": 0.97}, "Bader_charges": {"M": 3.2, "X": -1.47, "Y": -0.75, "H": 0.67}, "Y's_neighbours_Å": "Si 2.01", "gap_at_Γ_eV": {"r²SCAN+rVV10": 5.88, "PBE0-D3(BJ)": 7.91}}, "atoms_about_M_at_the_top_Å": "Si(M) 0.00 0.00 0.00; O 0.77 -0.99 1.02; O -0.93 -0.61 -1.19; O -1.19 0.53 0.99; O(X) 0.77 1.72 0.15; H(H) 1.67 1.35 -0.18; Cl(Y) 1.93 -0.05 -1.36; Si 0.63 3.16 -0.72; O 0.31 2.76 -2.24; O 1.46 -2.87 -2.09; O -0.57 4.06 -0.10; O 2.07 3.84 -0.55; O 4.04 2.81 0.77", "rates": {"25 °C": {"log10_prefactor_per_s": 11.5, "log10_rate_once_there_per_s": -25.3, "log10_rate_at_1_bar_per_s": -27.4, "its_range_over_the_methods": [-32.6, -26.5], "free_energy_of_reaction_eV": 1.04}, "400 °C": {"log10_prefactor_per_s": 11.7, "log10_rate_once_there_per_s": -4.6, "log10_rate_at_1_bar_per_s": -9.5, "its_range_over_the_methods": [-11.7, -9.0], "free_energy_of_reaction_eV": 1.59}, "900 °C": {"log10_prefactor_per_s": 11.8, "log10_rate_once_there_per_s": 2.4, "log10_rate_at_1_bar_per_s": -3.2, "its_range_over_the_methods": [-4.5, -3.0], "free_energy_of_reaction_eV": 2.3}}}}, {"cell": 1, "atoms_M_and_X": [31, 41], "chosen_for": "a low top", "outcome": "The path has 2 saddles. The barrier counts from another minimum of the molecule's, which lies 0.14 eV under the path's start. With the rest of the film held, the reacting atoms have no unstable vibration at the top, so their softest stands in for it, and any rate is rougher.", "over_the_free_gas_and_the_bare_film_eV": {"before the top": {"r²SCAN+rVV10": -0.43, "r²SCAN": -0.17, "rev-vdW-DF2": -0.38, "PBE0-D3(BJ)": -0.41}, "top": {"r²SCAN+rVV10": 0.68, "r²SCAN": 0.96, "rev-vdW-DF2": 0.69, "PBE0-D3(BJ)": 0.68}, "products": {"r²SCAN+rVV10": 0.45, "r²SCAN": 0.72, "rev-vdW-DF2": 0.52, "PBE0-D3(BJ)": 0.43}}, "barrier_eV": {"r²SCAN+rVV10": 1.12, "r²SCAN": 1.13, "rev-vdW-DF2": 1.07, "PBE0-D3(BJ)": 1.1}, "r²SCAN+rVV10": {"zero-point_energies_to_add_eV": {"before the top": 0.05, "top": 0.12, "products": 0.13}, "each_step's_start,_saddle_and_end_over_the_path's_start,_at_the_search's_settings,_eV": [[0.0, 1.01, 0.95], [0.95, 1.02, 0.81]], "bare_film": {"M's_neighbours_Å": "O 1.61, O 1.62, O 1.63, O 1.63", "X's_neighbours_Å": "Si 1.63, Si 1.63", "angles_at_X_from_M_degrees": [137], "distances_Å": {"M–X": 1.63}, "Bader_charges": {"M": 3.27, "X": -1.63}, "gap_at_Γ_eV": {"r²SCAN+rVV10": 5.77, "PBE0-D3(BJ)": 7.79}}, "before the top": {"distances_Å": {"M–X": 1.63, "M–Y": 3.52, "Y–H": 1.3, "X–H": 4.05}, "Bader_charges": {"M": 3.27, "X": -1.63, "Y": -0.37, "H": 0.36}, "Y's_neighbours_Å": "H 1.30", "gap_at_Γ_eV": {"r²SCAN+rVV10": 5.77, "PBE0-D3(BJ)": 7.8}}, "top": {"distances_Å": {"M–X": 2.26, "M–Y": 2.14, "Y–H": 2.44, "X–H": 0.98}, "Bader_charges": {"M": 3.17, "X": -1.46, "Y": -0.74, "H": 0.66}, "gap_at_Γ_eV": {"r²SCAN+rVV10": 5.82, "PBE0-D3(BJ)": 7.74}}, "products": {"distances_Å": {"M–X": 3.22, "M–Y": 2.04, "Y–H": 3.02, "X–H": 0.98}, "Bader_charges": {"M": 3.19, "X": -1.46, "Y": -0.75, "H": 0.65}, "Y's_neighbours_Å": "Si 2.04", "gap_at_Γ_eV": {"r²SCAN+rVV10": 5.65, "PBE0-D3(BJ)": 7.62}}, "atoms_about_M_at_the_top_Å": "Si(M) 0.00 0.00 0.00; O 0.17 -1.10 -1.18; O -1.42 0.82 0.13; O -0.24 -1.03 1.28; Cl(Y) 0.98 1.61 -1.00; O(X) 1.89 0.30 1.21; H(H) 2.56 0.67 0.61; Si -1.17 -2.35 1.41; Si 2.11 0.76 2.79; O 0.65 1.09 3.40; O 3.34 -1.95 -0.43; O 2.99 2.12 2.81; O 2.94 -0.35 3.60; O 5.08 2.09 0.55", "rates": {"25 °C": {"log10_prefactor_per_s": 10.7, "log10_rate_once_there_per_s": -8.2, "log10_rate_at_1_bar_per_s": -8.6, "its_range_over_the_methods": [-13.0, -8.5], "free_energy_of_reaction_eV": 1.01}, "400 °C": {"log10_prefactor_per_s": 11.3, "log10_rate_once_there_per_s": 2.9, "log10_rate_at_1_bar_per_s": -0.9, "its_range_over_the_methods": [-2.9, -0.9], "free_energy_of_reaction_eV": 1.57}, "900 °C": {"log10_prefactor_per_s": 11.5, "log10_rate_once_there_per_s": 6.6, "log10_rate_at_1_bar_per_s": 1.8, "its_range_over_the_methods": [0.6, 1.8], "free_energy_of_reaction_eV": 2.28}}}}, {"cell": 2, "atoms_M_and_X": [17, 95], "chosen_for": "low products", "outcome": "The path has one saddle. With the rest of the film held, the reacting atoms have no unstable vibration at the top, so their softest stands in for it, and any rate is rougher. The products' lowest form is 0.11 eV under the path's own end.", "over_the_free_gas_and_the_bare_film_eV": {"before the top": {"r²SCAN+rVV10": -0.41, "r²SCAN": -0.17, "rev-vdW-DF2": -0.39, "PBE0-D3(BJ)": -0.4}, "top": {"r²SCAN+rVV10": 2.19, "r²SCAN": 2.46, "rev-vdW-DF2": 2.18, "PBE0-D3(BJ)": 2.22}, "products": {"r²SCAN+rVV10": -0.27, "r²SCAN": -0.02, "rev-vdW-DF2": -0.18, "PBE0-D3(BJ)": -0.26}}, "barrier_eV": {"r²SCAN+rVV10": 2.61, "r²SCAN": 2.63, "rev-vdW-DF2": 2.57, "PBE0-D3(BJ)": 2.62}, "r²SCAN+rVV10": {"zero-point_energies_to_add_eV": {"before the top": 0.03, "top": 0.09, "products": 0.14}, "bare_film": {"M's_neighbours_Å": "O 1.61, O 1.63, O 1.63, O 1.63", "X's_neighbours_Å": "Si 1.60, Si 1.63", "angles_at_X_from_M_degrees": [137], "distances_Å": {"M–X": 1.63}, "Bader_charges": {"M": 3.26, "X": -1.63}, "gap_at_Γ_eV": {"r²SCAN+rVV10": 5.94, "PBE0-D3(BJ)": 7.93}}, "before the top": {"distances_Å": {"M–X": 1.63, "M–Y": 4.48, "Y–H": 1.28, "X–H": 4.1}, "Bader_charges": {"M": 3.26, "X": -1.63, "Y": -0.3, "H": 0.31}, "Y's_neighbours_Å": "H 1.28", "gap_at_Γ_eV": {"r²SCAN+rVV10": 5.9, "PBE0-D3(BJ)": 7.91}}, "top": {"distances_Å": {"M–X": 1.8, "M–Y": 2.43, "Y–H": 1.94, "X–H": 1.04}, "Bader_charges": {"M": 3.23, "X": -1.54, "Y": -0.71, "H": 0.65}, "gap_at_Γ_eV": {"r²SCAN+rVV10": 4.87, "PBE0-D3(BJ)": 6.67}}, "products": {"distances_Å": {"M–X": 3.26, "M–Y": 2.03, "Y–H": 5.06, "X–H": 0.97}, "Bader_charges": {"M": 3.2, "X": -1.47, "Y": -0.75, "H": 0.66}, "Y's_neighbours_Å": "Si 2.03", "gap_at_Γ_eV": {"r²SCAN+rVV10": 6.0, "PBE0-D3(BJ)": 7.98}}, "atoms_about_M_at_the_top_Å": "Si(M) 0.00 0.00 0.00; O -1.25 0.90 0.54; O 0.63 1.09 -1.05; O 0.31 -0.78 1.40; O(X) -0.90 -1.04 -1.16; H(H) -0.02 -1.44 -1.54; Cl(Y) 1.81 -1.33 -0.91; Si 0.73 1.12 -2.66; Si -2.05 -2.27 -1.13; O 0.43 -0.29 -3.47; O -2.99 -2.07 0.17; O -1.02 -3.48 -1.09; O 1.84 -3.89 0.56; O -3.01 -2.40 -2.43; O 2.30 -4.02 -2.13", "rates": {"25 °C": {"log10_prefactor_per_s": 9.9, "log10_rate_once_there_per_s": -34.2, "log10_rate_at_1_bar_per_s": -34.2, "its_range_over_the_methods": [-37.9, -33.7], "free_energy_of_reaction_eV": 0.31}, "400 °C": {"log10_prefactor_per_s": 10.1, "log10_rate_once_there_per_s": -9.4, "log10_rate_at_1_bar_per_s": -12.1, "its_range_over_the_methods": [-14.1, -12.0], "free_energy_of_reaction_eV": 0.87}, "900 °C": {"log10_prefactor_per_s": 10.1, "log10_rate_once_there_per_s": -1.1, "log10_rate_at_1_bar_per_s": -4.7, "its_range_over_the_methods": [-5.8, -4.6], "free_energy_of_reaction_eV": 1.59}}}, "doubts": ["Some of these results are doubtful; see the notes after them."], "notes_on_the_results": {"doubts": ["Before the top, the reacting atoms have an imaginary vibration, of 160 cm⁻¹, so a lower structure may lie near."]}}, {"cell": 2, "atoms_M_and_X": [27, 77], "chosen_for": "a low top", "outcome": "The path has one saddle. With the rest of the film held, the reacting atoms have no unstable vibration at the top, so their softest stands in for it, and any rate is rougher.", "over_the_free_gas_and_the_bare_film_eV": {"before the top": {"r²SCAN+rVV10": -0.37, "r²SCAN": -0.11, "rev-vdW-DF2": -0.3, "PBE0-D3(BJ)": -0.36}, "top": {"r²SCAN+rVV10": 0.58, "r²SCAN": 0.85, "rev-vdW-DF2": 0.62, "PBE0-D3(BJ)": 0.64}, "products": {"r²SCAN+rVV10": 0.18, "r²SCAN": 0.45, "rev-vdW-DF2": 0.31, "PBE0-D3(BJ)": 0.19}}, "barrier_eV": {"r²SCAN+rVV10": 0.95, "r²SCAN": 0.96, "rev-vdW-DF2": 0.92, "PBE0-D3(BJ)": 1.0}, "r²SCAN+rVV10": {"zero-point_energies_to_add_eV": {"before the top": 0.04, "top": 0.05, "products": 0.13}, "bare_film": {"M's_neighbours_Å": "O 1.61, O 1.63, O 1.63, O 1.63", "X's_neighbours_Å": "Si 1.63, Si 1.63", "angles_at_X_from_M_degrees": [127], "distances_Å": {"M–X": 1.63}, "Bader_charges": {"M": 3.27, "X": -1.62}, "gap_at_Γ_eV": {"r²SCAN+rVV10": 5.94, "PBE0-D3(BJ)": 7.93}}, "before the top": {"distances_Å": {"M–X": 1.64, "M–Y": 3.91, "Y–H": 1.29, "X–H": 1.91}, "Bader_charges": {"M": 3.27, "X": -1.62, "Y": -0.36, "H": 0.35}, "Y's_neighbours_Å": "H 1.29", "gap_at_Γ_eV": {"r²SCAN+rVV10": 5.78, "PBE0-D3(BJ)": 7.59}}, "top": {"distances_Å": {"M–X": 1.77, "M–Y": 2.62, "Y–H": 1.71, "X–H": 1.07}, "Bader_charges": {"M": 3.23, "X": -1.56, "Y": -0.68, "H": 0.63}, "gap_at_Γ_eV": {"r²SCAN+rVV10": 5.22, "PBE0-D3(BJ)": 6.96}}, "products": {"distances_Å": {"M–X": 2.73, "M–Y": 2.07, "Y–H": 2.27, "X–H": 0.97}, "Bader_charges": {"M": 3.2, "X": -1.46, "Y": -0.75, "H": 0.64}, "Y's_neighbours_Å": "Si 2.07", "gap_at_Γ_eV": {"r²SCAN+rVV10": 5.75, "PBE0-D3(BJ)": 7.66}}, "atoms_about_M_at_the_top_Å": "Si(M) 0.00 0.00 0.00; O 0.40 -1.21 0.99; O 0.69 1.35 0.62; O 0.77 -0.09 -1.45; O(X) -1.50 -0.73 -0.60; H(H) -2.18 -0.29 0.10; Cl(Y) -2.07 0.81 1.40; O -1.40 1.97 -1.73; Si -1.95 -1.51 -2.02; O -1.05 -0.85 -3.18; O -1.66 -3.10 -1.91; O -3.51 -1.19 -2.08", "rates": {"25 °C": {"log10_prefactor_per_s": 11.8, "log10_rate_once_there_per_s": -4.2, "log10_rate_at_1_bar_per_s": -5.3, "its_range_over_the_methods": [-9.9, -5.3], "free_energy_of_reaction_eV": 0.74}, "400 °C": {"log10_prefactor_per_s": 11.7, "log10_rate_once_there_per_s": 4.6, "log10_rate_at_1_bar_per_s": 0.5, "its_range_over_the_methods": [-1.6, 0.5], "free_energy_of_reaction_eV": 1.3}, "900 °C": {"log10_prefactor_per_s": 11.6, "log10_rate_once_there_per_s": 7.5, "log10_rate_at_1_bar_per_s": 2.6, "its_range_over_the_methods": [1.4, 2.6], "free_energy_of_reaction_eV": 2.0}}}}, {"cell": 3, "atoms_M_and_X": [19, 65], "chosen_for": "being typical", "outcome": "The path has 2 saddles. The barrier counts from another minimum of the molecule's, which lies 0.35 eV under the path's start. With the rest of the film held, the reacting atoms have no unstable vibration at the top, so their softest stands in for it, and any rate is rougher.", "over_the_free_gas_and_the_bare_film_eV": {"before the top": {"r²SCAN+rVV10": 0.09, "r²SCAN": 0.39, "rev-vdW-DF2": 0.23, "PBE0-D3(BJ)": 0.14}, "top": {"r²SCAN+rVV10": 1.54, "r²SCAN": 1.86, "rev-vdW-DF2": 1.59, "PBE0-D3(BJ)": 1.64}, "products": {"r²SCAN+rVV10": 1.01, "r²SCAN": 1.32, "rev-vdW-DF2": 0.99, "PBE0-D3(BJ)": 1.06}}, "barrier_eV": {"r²SCAN+rVV10": 1.46, "r²SCAN": 1.47, "rev-vdW-DF2": 1.35, "PBE0-D3(BJ)": 1.49}, "r²SCAN+rVV10": {"zero-point_energies_to_add_eV": {"before the top": 0.06, "top": 0.07, "products": 0.11}, "each_step's_start,_saddle_and_end_over_the_path's_start,_at_the_search's_settings,_eV": [[0.0, 1.11, 1.03], [1.03, 1.11, 0.62]], "bare_film": {"M's_neighbours_Å": "O 1.62, O 1.62, O 1.62, O 1.63", "X's_neighbours_Å": "Si 1.60, Si 1.62", "angles_at_X_from_M_degrees": [141], "distances_Å": {"M–X": 1.62}, "Bader_charges": {"M": 3.26, "X": -1.63}, "gap_at_Γ_eV": {"r²SCAN+rVV10": 5.85, "PBE0-D3(BJ)": 7.85}}, "before the top": {"distances_Å": {"M–X": 1.61, "M–Y": 3.42, "Y–H": 1.36, "X–H": 3.93}, "Bader_charges": {"M": 3.27, "X": -1.63, "Y": -0.49, "H": 0.45}, "Y's_neighbours_Å": "H 1.36", "gap_at_Γ_eV": {"r²SCAN+rVV10": 5.38, "PBE0-D3(BJ)": 7.22}}, "top": {"distances_Å": {"M–X": 2.33, "M–Y": 3.63, "Y–H": 1.72, "X–H": 1.07}, "Bader_charges": {"M": 3.25, "X": -1.49, "Y": -0.72, "H": 0.61}, "other_bonds_changed": {"made": {"Si(M)–O": 1}}, "gap_at_Γ_eV": {"r²SCAN+rVV10": 4.02, "PBE0-D3(BJ)": 5.75}}, "products": {"distances_Å": {"M–X": 3.56, "M–Y": 2.23, "Y–H": 3.75, "X–H": 0.97}, "Bader_charges": {"M": 3.19, "X": -1.5, "Y": -0.75, "H": 0.7}, "Y's_neighbours_Å": "Si 2.23", "other_bonds_changed": {"made": {"Si(M)–O": 1}}, "gap_at_Γ_eV": {"r²SCAN+rVV10": 5.07, "PBE0-D3(BJ)": 6.89}}, "atoms_about_M_at_the_top_Å": "Si(M) 0.00 0.00 0.00; O 0.67 -1.04 -1.02; O -0.38 -0.76 1.38; O -0.77 1.36 -0.44; O 1.50 0.82 0.52; O(X) -1.93 -0.78 -1.06; H(H) -1.40 -0.80 -1.99; Si -0.69 2.74 0.38; Si 0.30 -2.12 1.97; Si 1.53 -2.38 -0.75; Cl(Y) -0.71 -0.47 -3.53; Si -3.37 -0.15 -1.44; O -2.05 -3.28 -0.11; O -4.07 0.46 -0.12; O -3.27 1.08 -2.46; O -1.54 -3.36 -2.78; O -4.39 -1.24 -2.07; O 1.70 -0.57 -5.17; O -2.69 1.14 -5.08; O -0.56 -0.04 -6.49", "rates": {"25 °C": {"log10_prefactor_per_s": 12.4, "log10_rate_once_there_per_s": -12.2, "log10_rate_at_1_bar_per_s": -22.2, "its_range_over_the_methods": [-27.5, -22.2], "free_energy_of_reaction_eV": 1.55}, "400 °C": {"log10_prefactor_per_s": 12.6, "log10_rate_once_there_per_s": 1.7, "log10_rate_at_1_bar_per_s": -7.1, "its_range_over_the_methods": [-9.5, -7.1], "free_energy_of_reaction_eV": 2.1}, "900 °C": {"log10_prefactor_per_s": 12.6, "log10_rate_once_there_per_s": 6.4, "log10_rate_at_1_bar_per_s": -1.9, "its_range_over_the_methods": [-3.3, -1.9], "free_energy_of_reaction_eV": 2.79}}}}, {"cell": 3, "atoms_M_and_X": [30, 69], "chosen_for": "being typical", "outcome": "The path has 3 saddles. The barrier counts from another minimum of the molecule's, which lies 0.14 eV under the path's start. With the rest of the film held, the reacting atoms have no unstable vibration at the top, so their softest stands in for it, and any rate is rougher. The products' lowest form is 1.13 eV under the path's own end.", "over_the_free_gas_and_the_bare_film_eV": {"before the top": {"r²SCAN+rVV10": -0.47, "r²SCAN": -0.2, "rev-vdW-DF2": -0.44, "PBE0-D3(BJ)": -0.45}, "top": {"r²SCAN+rVV10": 1.79, "r²SCAN": 2.1, "rev-vdW-DF2": 1.7, "PBE0-D3(BJ)": 1.83}, "products": {"r²SCAN+rVV10": 0.6, "r²SCAN": 0.91, "rev-vdW-DF2": 0.89, "PBE0-D3(BJ)": 0.59}}, "barrier_eV": {"r²SCAN+rVV10": 2.26, "r²SCAN": 2.3, "rev-vdW-DF2": 2.14, "PBE0-D3(BJ)": 2.28}, "r²SCAN+rVV10": {"zero-point_energies_to_add_eV": {"before the top": 0.05, "top": 0.12, "products": 0.15}, "each_step's_start,_saddle_and_end_over_the_path's_start,_at_the_search's_settings,_eV": [[0.0, 1.58, 0.29], [0.29, 2.02, 1.99], [1.99, 2.18, 2.11]], "bare_film": {"M's_neighbours_Å": "O 1.62, O 1.62, O 1.63, O 1.64", "X's_neighbours_Å": "Si 1.63, Si 1.63", "angles_at_X_from_M_degrees": [156], "distances_Å": {"M–X": 1.63}, "Bader_charges": {"M": 3.27, "X": -1.64}, "gap_at_Γ_eV": {"r²SCAN+rVV10": 5.85, "PBE0-D3(BJ)": 7.85}}, "before the top": {"distances_Å": {"M–X": 1.63, "M–Y": 4.27, "Y–H": 1.29, "X–H": 3.92}, "Bader_charges": {"M": 3.27, "X": -1.64, "Y": -0.35, "H": 0.34}, "Y's_neighbours_Å": "H 1.29", "gap_at_Γ_eV": {"r²SCAN+rVV10": 5.84, "PBE0-D3(BJ)": 7.85}}, "top": {"distances_Å": {"M–X": 2.49, "M–Y": 2.17, "Y–H": 2.72, "X–H": 0.98}, "Bader_charges": {"M": 3.13, "X": -1.46, "Y": -0.73, "H": 0.66}, "gap_at_Γ_eV": {"r²SCAN+rVV10": 5.25, "PBE0-D3(BJ)": 7.07}}, "products": {"distances_Å": {"M–X": 4.46, "M–Y": 2.0, "Y–H": 2.26, "X–H": 0.96}, "Bader_charges": {"M": 3.2, "X": -1.47, "Y": -0.77, "H": 0.66}, "Y's_neighbours_Å": "Si 2.00", "gap_at_Γ_eV": {"r²SCAN+rVV10": 5.83, "PBE0-D3(BJ)": 7.83}}, "atoms_about_M_at_the_top_Å": "Si(M) 0.00 0.00 0.00; O -0.30 1.58 -0.11; O 0.40 -1.01 -1.23; O 1.53 0.01 0.70; Cl(Y) -2.08 -0.58 -0.24; O(X) -0.73 -1.07 2.13; H(H) -0.70 -1.94 1.68; Si 0.18 -2.60 -1.23; Si 2.99 -0.22 -0.04; O 0.01 -3.08 0.34; Si -2.02 -0.75 3.13; O -3.10 0.27 2.52; O 1.25 -0.23 3.97; O -1.33 -0.12 4.46; O -2.79 -2.11 3.47", "rates": {"25 °C": {"log10_prefactor_per_s": 10.4, "log10_rate_once_there_per_s": -27.9, "log10_rate_at_1_bar_per_s": -28.0, "its_range_over_the_methods": [-32.5, -26.1], "free_energy_of_reaction_eV": 1.19}, "400 °C": {"log10_prefactor_per_s": 10.9, "log10_rate_once_there_per_s": -6.0, "log10_rate_at_1_bar_per_s": -9.4, "its_range_over_the_methods": [-11.7, -8.7], "free_energy_of_reaction_eV": 1.77}, "900 °C": {"log10_prefactor_per_s": 11.1, "log10_rate_once_there_per_s": 1.4, "log10_rate_at_1_bar_per_s": -3.2, "its_range_over_the_methods": [-4.5, -2.8], "free_energy_of_reaction_eV": 2.5}}}, "doubts": ["Some of these results are doubtful; see the notes after them."], "notes_on_the_results": {"doubts": ["The path's own end is only 0.07 eV under its top, so the way on to the products' lowest form may pass higher."]}}], "run_times": ["r²SCAN+rVV10 relaxation of the film alone, in VASP, 3 runs (110 atoms): 235 to 274 s each on 16 vCPUs (Intel Xeon).", "a search for the reaction's paths with the learned potential PET-MAD and D3(BJ), 3 runs (112 atoms): 3,182 to 3,818 s each on 8 vCPUs (Intel Xeon).", "r²SCAN+rVV10 search for the saddle and its two sides, in VASP, with the learned potential PET-MAD choosing the steps, 6 runs (112 atoms): 1,458 to 8,180 s each on 16 vCPUs (AMD EPYC, Intel Xeon).", "r²SCAN+rVV10 relaxation of the products, in VASP, with the learned potential PET-MAD choosing the steps, 6 runs (112 atoms): 158 to 473 s each on 16 vCPUs (AMD EPYC, Intel Xeon).", "single points in r²SCAN+rVV10, then rev-vdW-DF2, then r²SCAN, then PBE0-D3(BJ), in VASP, 22 runs (2 to 112 atoms): 176 to 2,395 s each on 16 vCPUs (AMD EPYC, Intel Xeon).", "r²SCAN+rVV10 vibrations of the reacting atoms, by finite differences, in VASP, 24 runs (110 to 112 atoms): 592 to 2,460 s each on 16 vCPUs (AMD EPYC, Intel Xeon).", "r²SCAN+rVV10 single points with no spin, opposed spins and as a triplet, in VASP, 12 runs (112 atoms): 620 to 4,244 s each on 16 vCPUs (AMD EPYC, Intel Xeon).", "r²SCAN+rVV10 relaxation of the film once the gas is taken out, in VASP, with the learned potential PET-MAD choosing the steps, 6 runs (110 atoms): 231 to 620 s each on 16 vCPUs (AMD EPYC).", "r²SCAN+rVV10 relaxation and vibrations of the free gas, in VASP (2 atoms): 303 s on 16 vCPUs (Intel Xeon)."]}